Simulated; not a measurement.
{"formula": "Sr2Si", "space_group": "Fm-3m", "property": "spin–orbit splittings at the band edges", "method": {"name": "r²SCAN with spin–orbit coupling", "program": "dft", "known_error": "In our tests on 11 semiconductors with no atom heavier than tellurium, r²SCAN's split-off energies were typically 5% under the measured ones (in Carrier and Wei, arXiv:cond-mat/0403409), while its gaps are usually too narrow, and its spin splittings have had only one test against measurement (Sakano et al., arXiv:1205.3005)."}, "notes": ["The bands, and so the gap, were made self-consistent with spin–orbit coupling, with no atom moved.", "The crystal has an inversion, which with time reversal keeps every level twofold, so no band's spins are split."], "structure": {"cell": {"a": 7.629}, "sites": [["Sr", "8c", 0.25, 0.25, 0.25], ["Si", "4a", 0, 0, 0]], "relaxed_in": "r²SCAN", "starting_structure": "a calculated one from the Alexandria database"}, "values": {"r²SCAN_gap_without_the_coupling_eV": 0.54, "r²SCAN_gap_with_the_coupling_eV": 0.51, "valence_top_at": "X", "conduction_bottom_at": "X", "valence_spin_splitting_meV": 0, "valence_spin_splitting_coefficient_α_eV_Å": 0, "conduction_spin_splitting_meV": 0, "conduction_spin_splitting_coefficient_α_eV_Å": 0}, "ground_state": {"method": "r²SCAN", "program": "dft", "energy_above_hull_meV_per_atom": 6, "magnetic_order": "none"}, "notes_on_the_results": {"notes": ["Without the coupling, neither edge is a threefold level that lies clear of the other bands, so no split-off energy is given.", "The remaining notes are on the crystal's structure and ground state.", "The crystal lies 6 meV per atom above another structure of this formula, a measured one (COD 1520913) in space group Pnma.", "At its size, the gap in r²SCAN is typically 20 to 40% too narrow, by our tests, and can be under half the real one."]}, "run_times": {"this_property": ["r²SCAN+SOC single point with band energies (3 atoms, 5×5×5 k-mesh, with a search for the band edges over many further k-points): 9 s on 4 vCPUs (AMD EPYC)."]}}